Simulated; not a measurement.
{"formula": "FeS2", "space_group": "Pnnm", "property": "large polarons", "method": {"name": "r²SCAN, by Fröhlich's model and Feynman's solution of it, from the band masses, the Born charges and the vibrations at Γ", "program": "dft", "known_error": "In our tests on six simple semiconductors and halides, the electrons' coupling lay within 20% of the value that follows from measurements in five (listed by Devreese, arXiv:cond-mat/0004497) and was half of it in CuCl (whose measured phonon we took from memory), and holes, edges of d or f bands and compounds of Pb, Bi or Po weren't tested."}, "notes": ["Masses are in electron masses, at the polar phonons' energy from each band edge, and α is the Fröhlich coupling. The model leaves out short-range forces, which can trap a carrier whatever its α.", "Here k is in the reciprocal vectors of the cell that is given.", "The remaining notes are on the crystal's structure and ground state.", "The gap in r²SCAN is typically 20 to 30% too narrow, by our tests."], "caution": "Some of these results are doubtful; see the notes after them.", "values": {"electron_frohlich_coupling": null, "electron_polaron_binding_meV": null, "electron_polaron_mass_m_e": null, "hole_frohlich_coupling": 0.182, "hole_polaron_binding_meV": 9.7, "hole_polaron_mass_m_e": 1.0, "mean_longitudinal_polar_phonon_meV": 53}, "structure": {"cell": {"a": 4.431, "b": 5.4, "c": 3.379}, "sites": [["Fe", "2a", 0, 0, 0], ["S", "4g", 0.201, 0.3778, 0]], "relaxed_in": "r²SCAN", "starting_structure": "a measured one from the Crystallography Open Database"}, "ground_state": {"method": "r²SCAN", "program": "dft", "energy_above_hull_meV_per_atom": 0, "magnetic_order": "none"}, "notes_on_the_results": {"notes": ["ε∞ is 15.28 and ε₀ is 18.7, and 1/ε∞ − 1/ε₀, as a mean over directions, is 0.0117. The longitudinal polar modes that screen most lie at about 53 meV.", "Electrons, at the zone-boundary point k = (0, 0.5, 0.5): the conductivity mass is 1.9, and α uses ⟨√m⟩² = 1.9, over 2 bands. Summed over the polar modes, α is 0.26, and with a mean phonon of 53 meV the length √(ħ/2mω) is 6.2 Å. The polaron is bound by 13.6 meV, and its mass is 2.0. By direction and band, the masses run from about 0.82 to 3.5 or more, so one mass stands for them only roughly. None of these numbers for the electrons counts as a value, since in r²SCAN another valley at a point near k = (0, 0.26, 0), or a flat stretch of the band, lies within 0.05 eV of their edge, and the model leaves that out.", "Holes, at a point near k = (0.43, 0, 0): the conductivity mass is 0.96, and α uses ⟨√m⟩² = 0.95. Summed over the polar modes, α is 0.18, and with a mean phonon of 53 meV the length √(ħ/2mω) is 8.7 Å. The polaron is bound by 9.7 meV, and its mass is 1.0. With the band's anisotropy, the coupling adds to the polaron's mass, to first order, as α = 0.21 would in a round band. By direction and band, the masses run from about 0.44 to 2.2 or more, so one mass stands for them only roughly. Another valley at a point near k = (0, 0.43, 0.23), 0.13 eV further from the gap, is left out.", "Each band within 0.12 eV of an edge is calculated out to 0.4 Å⁻¹ from it, and interpolated smoothly between the calculated directions. The conductivity mass is from the carriers' mean squared speed in those bands, by Boltzmann's weights. Their kT is set to two fifths of the phonons' energy, so that a parabolic band's current would be carried at that energy.", "For the coupling and the range of masses, a band is taken as a parabola in each direction, which understates α and the polaron's mass where it flattens further out. Where it doesn't reach the phonons' energy, the parabola is fitted where it comes nearest to that, and is rough. In the coupling, a split-off band counts by its Boltzmann factor at 300 K, or is left out if it's over 0.04 eV away and flat in some direction. A polaron's mass is the conductivity mass times the factor that Feynman's whole solution gives for the ellipsoid that best fits its band.", "With so narrow a calculated gap, ε∞ and a light band's mass can be far off, and the polarons' values with them."]}, "run_times": {"this_property": ["r²SCAN DFPT Γ-point phonons, permittivity and Born charges with their ground state (6 atoms, 200 k-points, 800-point k-mesh for the field's response in a reduced basis): 1.8 min on 16 vCPUs (AMD EPYC).", "r²SCAN single point with band energies, 9 runs (6 atoms, 120 k-points): from 2 s (bands at 10 k-points) to 5 s (bands at 20 k-points) on 4 vCPUs, summing to 38 s.", "Together these used 32 vCPU-minutes."]}}